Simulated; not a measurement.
{"formula": "Sr2Ca2BiSbO", "space_group": "I4mm", "property": "lattice thermal conductivity", "of": {"temperature_K": 600}, "method": {"name": "the phonons' Boltzmann equation with three-phonon, four-phonon and isotope scattering, and wave-like tunnelling between branches, on forces from r²SCAN+rVV10", "program": "Our DFT code, phono3py 4.13 and FourPhonon 1.3, with our own scripts for the force constants", "known_error": "In our test of r²SCAN near 300 K on 7 crystals with such strongly damped phonons, it was typically a factor of 1.4 from the measured value, and mostly too low."}, "notes": ["Bi and Sb are ordered here on sites with like surroundings, over which a real sample may mix them at random. The conductivity is the ordered model's. Scattering by disorder is left out, so the disordered alloy's may be several times lower, above all where it mixes unlike masses.", "The conductivity is a mean over directions, for the perfect lattice as it is at 0 K, whether or not that survives to this temperature.", "The force constants were fitted to the forces in 148 randomly displaced supercells, with Born charges found by perturbation theory in our DFT code with r²SCAN.", "The strongest bonds set the cubic forces' share, which says little of a loosely held atom.", "The carriers' medians are weighted by the heat that each mode carries, and that of the free path needn't be the product of the other two. These medians follow whichever modes still carry the heat, so more scattering can raise them.", "The carriers' speed along a direction is only its part that way, and the figures that name no direction are of the mean.", "Branches are counted from the lowest at each wavevector.", "The phonons' mesh has 2,250 wavevectors, and a listed mode's share of the heat is that of all its equivalent wavevectors together. The modes nearest Γ also stand for the longer waves that the mesh misses, so their shares, and those of the lowest frequencies, depend on the mesh. The four-phonon rates are sampled at random, so the lifetime and share of a mode that is scattered mostly that way can be far off.", "Tunnelling between branches is in the conductivity, and is left out of the shares of the heat and of the medians.", "An element's sites are numbered in the order in which the structure lists them.", "Wavevectors q are in the reciprocal axes of the conventional cell.", "The vibrations are calculated without spin–orbit coupling, which can shift them with such heavy atoms.", "The remaining notes are on the crystal's structure and ground state.", "Without spin–orbit coupling, the gap in r²SCAN+rVV10 of a compound of Pb, Bi or Po can be far wider than the real one, as it is in PbTe and Bi₂Te₃.", "With spin–orbit coupling a gap in r²SCAN+rVV10 is usually too narrow, so it needn't be nearer the real one than the gap without."], "caution": "Some of these results are doubtful; see the notes after them.", "values": {"conductivity_W_per_m_K": 1.6, "conductivity_by_axis_W_per_m_K": {"a": 2.0, "b": 2.0, "c": 0.86}, "isotopically_pure_conductivity_W_per_m_K": 1.6, "conductivity_in_100_nm_grains_W_per_m_K": 1.2, "conductivity_by_axis_within_one_100_nm_grain_W_per_m_K": {"a": 1.6, "b": 1.6, "c": 0.49}, "frequency_below_which_heat_is_carried_in_100_nm_grains_cm-1": {"50%": 54, "90%": 214}, "percent_of_heat_by_the_lowest_three_branches_in_100_nm_grains": 59, "lattice_thermal_diffusivity_mm2_per_s": 1.1, "isochoric_heat_capacity_MJ_per_m3_K": 1.47, "heat_carriers": {"median_free_path_nm": 18, "median_speed_km_per_s": 2.4, "median_lifetime_ps": 7.6, "percent_of_heat_capacity_that_carries_half_the_heat": 1.0}, "heat_carriers_along_the_best_direction": {"median_speed_km_per_s": 2.0, "median_lifetime_ps": 6.8, "percent_of_heat_capacity_that_carries_half_the_heat": 0.85}, "heat_carriers_along_the_worst_direction": {"median_speed_km_per_s": 2.1, "median_lifetime_ps": 21, "percent_of_heat_capacity_that_carries_half_the_heat": 0.06}, "frequency_below_which_heat_is_carried_cm-1": {"50%": 42, "90%": 191}, "percent_of_heat_by_frequency_cm-1": {"0 to 25": 30, "25 to 50": 29, "50 to 75": 13, "75 to 100": 4, "100 to 125": 3, "125 to 150": 3, "150 to 175": 4, "175 to 200": 4, "200 to 225": 3, "225 to 250": 1, "over 250": 5}, "percent_of_heat_by_branch": {"1": 27, "2": 25, "3": 18, "4": 3, "5": 2, "6": 1, "7 to 21": 24}, "modes_that_carry_the_most_heat": [{"branch": 1, "at": "q = (1/15, 0, 0)", "equivalent_wavevectors": 4, "frequency_cm-1": 11, "speed_km_per_s": 2.4, "lifetime_ps": 170, "percent_of_heat": 4.9}, {"branch": 3, "at": "q = (1/15, 0, 0)", "equivalent_wavevectors": 4, "frequency_cm-1": 20, "speed_km_per_s": 4.2, "lifetime_ps": 35, "percent_of_heat": 3.2}, {"branch": 3, "at": "q = (1/15, 0, 1/5)", "equivalent_wavevectors": 8, "frequency_cm-1": 25, "speed_km_per_s": 3.9, "lifetime_ps": 24, "percent_of_heat": 3.1}, {"branch": 2, "at": "q = (0, 0, 1/5)", "equivalent_wavevectors": 2, "frequency_cm-1": 9, "speed_km_per_s": 2.2, "lifetime_ps": 300, "percent_of_heat": 3.0}, {"branch": 1, "at": "q = (0, 0, 1/5)", "equivalent_wavevectors": 2, "frequency_cm-1": 9, "speed_km_per_s": 2.2, "lifetime_ps": 300, "percent_of_heat": 3.0}, {"branch": 3, "at": "q = (1/15, 1/15, 1/5)", "equivalent_wavevectors": 8, "frequency_cm-1": 33, "speed_km_per_s": 4.1, "lifetime_ps": 14, "percent_of_heat": 1.8}, {"branch": 1, "at": "q = (1/15, 1/15, 1/5)", "equivalent_wavevectors": 8, "frequency_cm-1": 19, "speed_km_per_s": 2.4, "lifetime_ps": 37, "percent_of_heat": 1.5}, {"branch": 2, "at": "q = (1/15, 0, 1/5)", "equivalent_wavevectors": 8, "frequency_cm-1": 17, "speed_km_per_s": 2.9, "lifetime_ps": 22, "percent_of_heat": 1.5}], "heat_capacity_weighted_anharmonic_linewidth_percent_of_frequency": 6.7, "that_linewidth_without_four_phonon_scattering_percent": 3.8, "cubic_forces_at_classical_thermal_displacements_percent_of_harmonic": 22, "four_phonon_percent_of_heat_carrying_phonons_scattering": 19, "tunnelling_percent_of_conductivity": 10}, "structure": {"cell": {"a": 4.792, "c": 16.982}, "sites": [["Sr", "2a", 0, 0, 0], ["Sr", "2a", 0, 0, 0.3298], ["Ca", "4b", 0, 0.5, 0.1621], ["Bi", "2a", 0, 0, 0.798], ["Sb", "2a", 0, 0, 0.5299], ["O", "2a", 0, 0, 0.1606]], "relaxed_in": "r²SCAN+rVV10", "starting_structure": "a calculated one from the Open Quantum Materials Database"}, "ground_state": {"method": "r²SCAN+rVV10", "program": "our DFT code", "energy_above_hull_meV_per_atom": 1, "magnetic_order": "none"}, "repeats": [{"of": "the phonons' Boltzmann equation", "report": ["Lattice thermal conductivity at 600 K: 1.63 W/(m K), as a mean over directions. phono3py solved the phonons' Boltzmann equation with three-phonon and isotope scattering, and FourPhonon's rates of four-phonon scattering. The force constants were fitted to the forces of VASP's r²SCAN+rVV10 in 148 randomly displaced supercells, with Born charges found by perturbation theory in our DFT code with r²SCAN. VASP repeated the displaced supercells, on our DFT code's structure, and its restoring forces differ by 0.6%. The whole fit was made again, to its forces alone.", "It is 2.00 in the plane of a and b, and 0.89 along c.", "The heat capacity is 1.47 MJ/(m³ K). In displacements as large as classical thermal motion's, the cubic forces are 22% of the harmonic ones. The strongest bonds set that figure, which says little of a loosely held atom. Over all the modes, most of which carry little heat, the phonons' widths are on average 7.0% of their frequencies, and would be 3.9% without four-phonon scattering. Four-phonon collisions make 18% of the scattering of those that carry the heat.", "Half of the heat is carried by phonons below 41 cm⁻¹, and nine tenths below 189, in a spectrum that reaches 376. Half is carried by free paths of over 18 nm, in modes that hold 0.97% of the heat capacity. Half is carried by phonons that are faster than 2.4 km/s, and half by those that live longer than 7.8 ps. These medians follow whichever modes still carry the heat, so more scattering can raise them. Those figures are of the mean over directions. In the worst one, half of the heat is carried by modes that hold 0.06% of the heat capacity, and the carriers' velocities have a median component that way of 2.1 km/s, and their lifetimes a median of 22 ps. In the best, those are 0.81%, 2.0 km/s and 7.1 ps.", "It would be 29% higher without four-phonon scattering, the same with one isotope of each element, and 1% lower by relaxation times, which treat every collision as resisting the flow. Tunnelling between modes gives 10% of it, or 0.16 W/(m K), which is left out of the shares of the heat above. Our own correction for the longest sound waves, which phono3py's mesh samples poorly, gives 10% of it. In grains of 100 nm, whose walls scatter every phonon, it is 1.23 W/(m K), or 75% as much. That includes 0.16 W/(m K) of tunnelling, which was calculated again with the walls' scattering added to the modes' widths. Tunnelling isn't calculated again for the mean values without four-phonon scattering and with one isotope of each element, but is held at 0.16 W/(m K).", "At 600 K its phonons are strongly damped. Heat then also shifts their frequencies, which is left out, and can change the value by a third or more.", "Any Born charges are our DFT code's, and the same programs solved the Boltzmann equation for both."], "run_times": {"this_calculation": ["phono3py and FourPhonon, phonon Boltzmann transport with three-phonon scattering and randomly sampled four-phonon processes, after a fit of force constants to given forces (7 atoms, 2,250 three-phonon q-points): 3.9 min on 16 vCPUs (AMD EPYC)."]}}], "notes_on_the_results": {"notes": ["The conductivity would be 30% higher without four-phonon scattering, and unchanged in the relaxation-time approximation.", "Our own correction for the longest sound waves, which phono3py's mesh samples poorly, gives 10% of the conductivity.", "The grains' walls are taken to scatter every phonon. The conductivity in grains includes 0.16 W/(m K) of tunnelling, which was calculated again with the walls' scattering added to the modes' widths. The values by axis within one grain include tunnelling.", "Tunnelling isn't calculated again for the mean values without four-phonon scattering and with one isotope of each element, but is held at 0.16 W/(m K).", "By the fitted force constants, the lowest optical mode at Γ is 66 cm⁻¹, moving the atoms mostly perpendicular to c, with 39% of its kinetic energy on Bi, 31% on Sb and 29% on Sr (21% on Sr1); and the lowest mode of the waves that double the cell, at the zone-boundary point q = (0, 0, 1), is 33 cm⁻¹, moving the atoms mostly perpendicular to c, with 44% of its kinetic energy on Bi, 22% on Sr (13% on Sr2), 18% on Sb and 13% on Ca. Under 40 cm⁻¹ the fit can be off by tens of cm⁻¹, and can hide a weak instability. A mode can be low because its atoms are heavy, so these shares needn't show which atom is held most loosely.", "At 600 K its phonons are strongly damped. Heat then also shifts their frequencies, which is left out, and can change the value by a third or more.", "A separate calculation of its harmonic spectrum, by frozen waves, found no imaginary mode at its own wavevectors."]}, "run_times": {"this_property": ["Our DFT code, r²SCAN+rVV10 single point, 84 runs: from 9 s (35 atoms, 6 k-points) to 36 s (35 atoms, 3×3×3 k-mesh) on 16 vCPUs (AMD EPYC), summing to 19 min.", "Our DFT code, r²SCAN+rVV10 single point, 68 runs: from 15 s (21 atoms, 12 k-points) to 35 s (28 atoms, 2×2×2 k-mesh) on 4 vCPUs (AMD EPYC), summing to 29 min.", "Our DFT code, r²SCAN DFPT permittivity and Born charges with their ground state (7 atoms, 147 k-points, 1,176-point k-mesh for the density and further k-points of its own for the field's response): 71 s on 16 vCPUs (AMD EPYC).", "phono3py and FourPhonon, phonon Boltzmann transport with three-phonon scattering and randomly sampled four-phonon processes, after a fit of force constants to given forces (7 atoms, 2,250 three-phonon q-points): 3.1 min on 16 vCPUs (Intel Xeon)."]}}